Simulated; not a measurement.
{"material": "amorphous AlLaO₃ on Ge", "family": "amorphous insulators on silicon, germanium and other cubic channels", "design": {"channel": "Ge", "host": "Al", "guest": "La", "share": 0.5, "nitrogen": 0}, "what": "one cell of amorphous AlLaO₃", "formula": "Al21La21O63", "method": "Quenched from the melt with the learned potential PET-MAD, which also gave the vibrations, and relaxed with its cell in r²SCAN (our DFT code). The gap with vibrations is from one snapshot, so its difference from the gap at rest is noisy. A gap is at Γ. It passes over one filled level for every 20 anions, and up to as many empty ones that are spread over fewer than ten atoms. The optical permittivity is from r²SCAN in VASP.", "check_against_measurements": {"summary": "This method failed its check, against internal photoemission from one group on 12 channels and photoemission from seven groups on silicon. Between channels, a change in the insulator's conduction edge over the channel's valence edge was 0.68 eV off (root mean square), where 0.5 was allowed and predicting no change gives 0.70. A change of insulator was 0.69 eV off for electrons, against 0.64, and 0.87 for holes, against 0.92. Without silica, both were about twice as far off as predicting no change. Against internal photoemission, the conduction edges of insulators other than silica lay 0.5 eV too low on silicon, on average, and 0.5 eV too high on germanium. Barriers for holes were 0.7 eV too high on average, and Al₂O₃'s and HfO₂'s on silicon 0.9 to 2.3 eV too high. Nine of the alloy channels weren't compared, SiGe among them. The channel's gap, which the barrier for electrons subtracts, is unchecked, as are the density, the permittivity and the bonds.", "properties": {}}, "caveats": ["By our own rule, a cell is partly crystallised if its cations' strongest Bragg peak is over half a perfect crystal's. Glassy ones have 0.15 to 0.4 of it, and some lie between.", "The hybrid's gaps of these glasses can miss those of real films by about 2 eV either way. Silica's is 9.9 eV against a measured 8.9 (Afanas'ev and Stesmans, 2000)."], "quench_ps": 14.1, "partly_crystallised": false, "density_g_cm3": 4.745, "optical_permittivity_zz": 3.444, "gap_ev": {"r2scan": 4.089, "hse06": 5.112, "dielectric_dependent_pbe0": 6.223, "dielectric_dependent_pbe0_with_vibrations": 5.99}, "cations": {"Al": {"anions_around": 4.048, "median_bond_angstrom": 1.761}, "La": {"anions_around": 6.667, "median_bond_angstrom": 2.49}}, "largest_force_left_ev_angstrom": 0.033, "structure_from_learned_potential": {"lattice_angstrom": [[11.598, 0.0, 0.0], [0.0, 11.598, 0.0], [0.0, 0.0, 11.598]], "sites_fractional": [["O", 0.9738, 0.9786, 0.262], ["Al", 0.3738, 0.913, 0.5636], ["Al", 0.2954, 0.124, 0.7575], ["La", 0.5336, 0.8493, 0.329], ["Al", 0.4474, 0.6119, 0.8271], ["O", 0.1864, 0.2211, 0.4514], ["O", 0.5531, 0.1338, 0.9188], ["Al", 0.6629, 0.1922, 0.3375], ["O", 0.4243, 0.7535, 0.8726], ["O", 0.4514, 0.6112, 0.6775], ["Al", 0.1537, 0.7153, 0.5536], ["O", 0.9968, 0.0252, 0.0397], ["O", 0.2601, 0.8194, 0.5509], ["Al", 0.4697, 0.3162, 0.2096], ["O", 0.7802, 0.8971, 0.1433], ["O", 0.7642, 0.5042, 0.5191], ["O", 0.9467, 0.9834, 0.8129], ["O", 0.7771, 0.4746, 0.274], ["O", 0.7653, 0.6809, 0.0115], ["Al", 0.1143, 0.7425, 0.1243], ["O", 0.3528, 0.4047, 0.4929], ["O", 0.5791, 0.5421, 0.8798], ["Al", 0.2292, 0.2527, 0.3063], ["O", 0.7844, 0.0838, 0.9524], ["O", 0.6459, 0.0426, 0.3424], ["O", 0.3508, 0.505, 0.8828], ["O", 0.1107, 0.6149, 0.6579], ["La", 0.2224, 0.9229, 0.3184], ["O", 0.5885, 0.7286, 0.1637], ["O", 0.9736, 0.7821, 0.0732], ["O", 0.1849, 0.392, 0.2736], ["La", 0.6164, 0.5316, 0.1179], ["La", 0.3782, 0.7796, 0.0699], ["La", 0.3438, 0.5703, 0.3194], ["O", 0.5083, 0.8573, 0.6118], ["O", 0.3898, 0.9842, 0.4313], ["O", 0.6716, 0.6762, 0.681], ["O", 0.1521, 0.1355, 0.7222], ["La", 0.1891, 0.0755, 0.0442], ["O", 0.462, 0.9526, 0.1544], ["Al", 0.0482, 0.2393, 0.7525], ["La", 0.9795, 0.1671, 0.3484], ["O", 0.9697, 0.3527, 0.1556], ["O", 0.9272, 0.7169, 0.8306], ["O", 0.3783, 0.2453, 0.7205], ["O", 0.3427, 0.7654, 0.2802], ["La", 0.6976, 0.9899, 0.5431], ["Al", 0.5388, 0.7082, 0.6013], ["O", 0.6235, 0.8798, 0.9656], ["La", 0.0126, 0.9906, 0.6333], ["La", 0.8731, 0.3804, 0.9233], ["Al", 0.9306, 0.0845, 0.9209], ["O", 0.1947, 0.6907, 0.0061], ["O", 0.5101, 0.6628, 0.4552], ["La", 0.4811, 0.9426, 0.8262], ["La", 0.1474, 0.4155, 0.5387], ["O", 0.096, 0.5855, 0.1941], ["Al", 0.6868, 0.1295, 0.8483], ["O", 0.0837, 0.7775, 0.281], ["O", 0.8025, 0.2318, 0.2845], ["La", 0.8879, 0.6581, 0.6348], ["La", 0.1421, 0.5626, 0.8582], ["O", 0.36, 0.0265, 0.6608], ["O", 0.1718, 0.6097, 0.4375], ["O", 0.0834, 0.3841, 0.7361], ["La", 0.5533, 0.4679, 0.4915], ["Al", 0.6895, 0.7951, 0.0741], ["O", 0.6218, 0.2506, 0.4733], ["O", 0.6647, 0.0204, 0.7455], ["Al", 0.0977, 0.4366, 0.153], ["O", 0.3927, 0.5766, 0.1176], ["O", 0.8924, 0.0349, 0.4754], ["Al", 0.8224, 0.3551, 0.1942], ["Al", 0.8568, 0.4897, 0.4011], ["La", 0.6187, 0.0568, 0.1072], ["Al", 0.9121, 0.6752, 0.9766], ["Al", 0.066, 0.6374, 0.3323], ["Al", 0.9306, 0.9232, 0.1277], ["O", 0.953, 0.3786, 0.4497], ["O", 0.9768, 0.54, 0.9788], ["O", 0.5087, 0.4473, 0.2792], ["La", 0.7864, 0.8637, 0.8258], ["Al", 0.6654, 0.5391, 0.7518], ["O", 0.1668, 0.1357, 0.2324], ["O", 0.4356, 0.354, 0.0635], ["La", 0.8896, 0.8413, 0.3805], ["O", 0.7031, 0.8283, 0.4349], ["O", 0.0013, 0.2152, 0.897], ["O", 0.742, 0.3762, 0.0664], ["O", 0.7194, 0.2677, 0.8062], ["Al", 0.3344, 0.466, 0.0315], ["O", 0.5903, 0.2301, 0.2098], ["O", 0.3769, 0.2385, 0.2986], ["O", 0.1901, 0.4222, 0.033], ["O", 0.3154, 0.0559, 0.891], ["La", 0.5068, 0.3285, 0.8456], ["O", 0.8338, 0.865, 0.6366], ["O", 0.6015, 0.4181, 0.6802], ["La", 0.7884, 0.3237, 0.6174], ["La", 0.3933, 0.202, 0.5087], ["O", 0.1984, 0.8908, 0.1197], ["O", 0.8117, 0.4941, 0.76], ["O", 0.0302, 0.8019, 0.5297], ["O", 0.9318, 0.6222, 0.397], ["O", 0.9371, 0.1955, 0.6598]]}, "structure_after_r2scan": {"lattice_angstrom": [[11.874, -0.234, -0.035], [-0.234, 11.277, 0.011], [-0.035, 0.011, 11.743]], "sites_fractional": [["O", 0.9651, 0.9742, 0.2676], ["Al", 0.3798, 0.9179, 0.56], ["Al", 0.2847, 0.118, 0.7517], ["La", 0.5392, 0.8507, 0.3204], ["Al", 0.4423, 0.6117, 0.831], ["O", 0.1943, 0.2138, 0.4528], ["O", 0.5543, 0.1296, 0.9182], ["Al", 0.6652, 0.1897, 0.3334], ["O", 0.4417, 0.7523, 0.8929], ["O", 0.4186, 0.6281, 0.6881], ["Al", 0.1591, 0.7197, 0.5527], ["O", 0.9855, 0.0205, 0.0406], ["O", 0.2686, 0.821, 0.5308], ["Al", 0.4714, 0.3141, 0.206], ["O", 0.7782, 0.8993, 0.1427], ["O", 0.7983, 0.5016, 0.5301], ["O", 0.9081, 0.9811, 0.8179], ["O", 0.7793, 0.4586, 0.3031], ["O", 0.7632, 0.6853, 0.9987], ["Al", 0.1122, 0.7483, 0.1261], ["O", 0.3509, 0.4099, 0.4812], ["O", 0.5701, 0.5302, 0.8652], ["Al", 0.231, 0.2525, 0.3103], ["O", 0.7888, 0.1358, 0.9541], ["O", 0.6437, 0.0374, 0.3449], ["O", 0.3463, 0.5024, 0.8914], ["O", 0.1129, 0.622, 0.6618], ["La", 0.2325, 0.931, 0.3228], ["O", 0.5915, 0.7233, 0.1536], ["O", 0.9704, 0.7757, 0.0812], ["O", 0.1839, 0.3937, 0.2812], ["La", 0.6023, 0.5316, 0.0927], ["La", 0.3696, 0.7782, 0.0778], ["La", 0.3498, 0.5637, 0.3326], ["O", 0.5097, 0.857, 0.6008], ["O", 0.398, 0.0017, 0.4351], ["O", 0.6514, 0.6729, 0.6773], ["O", 0.1419, 0.1289, 0.7236], ["La", 0.1751, 0.0873, 0.0395], ["O", 0.4846, 0.9471, 0.1453], ["Al", 0.0543, 0.2419, 0.7685], ["La", 0.9774, 0.1711, 0.3399], ["O", 0.9682, 0.3553, 0.1726], ["O", 0.9253, 0.7219, 0.8307], ["O", 0.3647, 0.2463, 0.7097], ["O", 0.3488, 0.7712, 0.2828], ["La", 0.6949, 0.9773, 0.5371], ["Al", 0.5185, 0.6995, 0.603], ["O", 0.6404, 0.8924, 0.9585], ["La", 0.9909, 0.9936, 0.6442], ["La", 0.8603, 0.3688, 0.9196], ["Al", 0.9225, 0.0853, 0.9245], ["O", 0.1871, 0.6968, 0.0057], ["O", 0.506, 0.651, 0.4579], ["La", 0.4761, 0.9492, 0.8329], ["La", 0.1604, 0.4072, 0.5434], ["O", 0.0994, 0.5878, 0.1926], ["Al", 0.6851, 0.1327, 0.8463], ["O", 0.0913, 0.783, 0.2842], ["O", 0.799, 0.219, 0.2686], ["La", 0.91, 0.6499, 0.6452], ["La", 0.1434, 0.5606, 0.8626], ["O", 0.3561, 0.0138, 0.672], ["O", 0.175, 0.6081, 0.4409], ["O", 0.1043, 0.3851, 0.7421], ["La", 0.6124, 0.4833, 0.4498], ["Al", 0.6907, 0.7983, 0.0668], ["O", 0.6323, 0.2551, 0.4649], ["O", 0.6635, 0.0223, 0.7421], ["Al", 0.1, 0.4338, 0.1604], ["O", 0.3829, 0.5724, 0.1237], ["O", 0.887, 0.0514, 0.4854], ["Al", 0.8219, 0.3589, 0.1985], ["Al", 0.882, 0.4786, 0.4099], ["La", 0.636, 0.0638, 0.1029], ["Al", 0.9103, 0.6748, 0.9738], ["Al", 0.0787, 0.6372, 0.3311], ["Al", 0.9256, 0.9178, 0.1335], ["O", 0.9692, 0.3641, 0.4523], ["O", 0.9706, 0.5357, 0.969], ["O", 0.5191, 0.4514, 0.2685], ["La", 0.7603, 0.8345, 0.8081], ["Al", 0.6582, 0.53, 0.7394], ["O", 0.164, 0.1379, 0.2307], ["O", 0.4354, 0.3511, 0.061], ["La", 0.8956, 0.8321, 0.3913], ["O", 0.7078, 0.8178, 0.4203], ["O", 0.0179, 0.2107, 0.912], ["O", 0.7475, 0.3933, 0.0734], ["O", 0.6915, 0.2785, 0.7999], ["Al", 0.3291, 0.4583, 0.0365], ["O", 0.5876, 0.229, 0.2116], ["O", 0.3745, 0.2436, 0.2943], ["O", 0.1875, 0.4108, 0.0417], ["O", 0.31, 0.0694, 0.8918], ["La", 0.4909, 0.3207, 0.8384], ["O", 0.8334, 0.8504, 0.6228], ["O", 0.5947, 0.4223, 0.6482], ["La", 0.7798, 0.3123, 0.6218], ["La", 0.4068, 0.2199, 0.5051], ["O", 0.1993, 0.8978, 0.1221], ["O", 0.8008, 0.4929, 0.7627], ["O", 0.0403, 0.8103, 0.5379], ["O", 0.948, 0.6181, 0.3947], ["O", 0.9243, 0.2128, 0.7007]]}, "run_times": ["r²SCAN and HSE06 on the channel's crystal in our DFT code (8 atoms): 44 s on 16 vCPUs (Intel Xeon).", "melt, quench and vibrations of the glass with PET-MAD, 6 runs (105 atoms): 854 to 948 s each on 4 vCPUs (Intel Xeon).", "r²SCAN relaxation of the glass in our DFT code, 6 runs (105 atoms): 147 to 746 s each on 16 vCPUs (AMD EPYC, Intel Xeon).", "levels of the glass in our DFT code, once with HSE06 and twice with dielectric-dependent PBE0, 6 runs (105 atoms): 318 to 396 s each on 16 vCPUs (AMD EPYC, Intel Xeon).", "melt and quench of the insulator on the channel with PET-MAD, 10 runs (234 atoms): 1,223 to 1,320 s each on 16 vCPUs (AMD EPYC).", "r²SCAN relaxation of the stack in our DFT code, 10 runs (234 atoms): 222 to 521 s each on 16 vCPUs (AMD EPYC, Intel Xeon)."]}